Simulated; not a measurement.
{"reaction": "BiH2(NEt2) → BiH2(NHEt) + C2H4", "what": "Loss of an alkene from NEt2 in (diethylamido)dihydridobismuth, in the gas", "ligands": {"NEt2": "diethylamido", "NHEt": "ethylamido"}, "about": "Each species is calculated as one uncharged molecule in vacuum, in its lowest form found, whatever its form in a real solid, liquid or vapour. Molecules are chosen to fill series, and some have never been made.", "series": ["Loss of an alkene from NEt2 in MH2(NEt2), in the gas", "Loss of an alkene from X in BiH2X, in the gas"], "method": {"program": "The DFT code, in Gaussian basis sets, with all electrons and scalar relativity (X2C).", "structures": "Shapes, conformers and spins were searched with the learned potential OrbMol-v2. The lowest few of each spin were then relaxed in PBE0-D3(BJ), which also gave the harmonic vibrations. That used x2c-TZVPPall on C and H, and the energies' basis on other atoms.", "energies": "Single points on those structures, each with a search for lower electronic states, in x2c-TZVPPall (quadruple zeta from K on) with added diffuse functions, and with no counterpoise correction. Open shells are unrestricted, and so is a singlet where that lowers it. Each species has the spin that is lowest in ωB97M-V, which is the main method. ωB97M(2) is a double hybrid.", "CCSD(T)": "On restricted Hartree–Fock orbitals, in x2c-TZVPPall, plus MP2's change on going to x2c-QZVPPall with added diffuse functions. Hf to Hg instead have cc-pwCVTZ-PP and cc-pwCVQZ-PP, with core potentials. The valence is correlated, with any shells just under it, and the rest is frozen. It isn't extrapolated to a complete basis.", "thermal_terms": "An ideal gas at 1 bar, of rigid rotors with PBE0-D3(BJ)'s unscaled harmonic vibrations. The entropy of modes under about 100 cm⁻¹ is damped by Grimme's formula. Only one conformer counts, so entropies and free energies of floppy molecules are rough. All the methods share these terms, and the spin–orbit shift.", "charges_and_bond_orders": "Intrinsic charges and spin populations come from the DFT code's own form of intrinsic atomic orbitals, and bond orders are Wiberg–Mayer indices in similar orbitals.", "spin_orbit_coupling": "Its shift is that of self-consistent two-component PBE0, in a triple-zeta basis with spin–orbit core potentials on heavy atoms. A light degenerate radical has its first-order lowering instead, and a free F, Cl or Br atom has its hydride's shift plus that lowering (an atom's from the DFT code's built-in PBE atom)."}, "check_against_measurements": "This kind of step is unchecked, as the check had no such case. On 16 measured enthalpies of reductive elimination (of H2, CH4, SiH4 or a halogen, mostly from groups 13 and 14), ωB97M-V is off by a mean of 11 kJ/mol (3.7%), and passes the marks that were set beforehand.", "check_of_the_search": "Of 139 random reactions that were searched again, with 2.5 times the effort and other random starts, 0 of 263 species and 2 of 32 saddles came out over 4 kJ/mol lower. The largest fall in a barrier was 41 kJ/mol (13%). The reaction enthalpies moved by a mean of 0.1 kJ/mol (0.04%). That leaves out 1 whose repeat hadn't ended.", "products_less_reactants": {"enthalpy_at_298_K_kJ_per_mol": {"ωB97M-V": 71.9, "PBE0-D3(BJ)": 85.0, "r²SCAN-D4": 76.1, "ωB97M(2)": 75.0, "CCSD(T)": 70.5}, "agreement": "The 5 values agree on its sign. They span 14 kJ/mol, or 20% of ωB97M-V's.", "its_parts_kJ_per_mol": {"ωB97M-V electronic energy": 81.9, "spin–orbit shift": 0.4, "PBE0-D3(BJ) zero-point energy": -13.9, "heating to 298 K": 3.6}, "PBE0-D3(BJ)_entropy_at_298_K_J_per_mol_K": 166, "ωB97M-V_Gibbs_energy_at_1_bar_kJ_per_mol": {"298 K": 22, "500 K": -12, "700 K": -46}, "D3(BJ)_dispersion's_part_of_PBE0's_value_kJ_per_mol": 14.6}, "barrier": {"path": "One step, in the reactant's spin, in which a hydrogen moves from the alkyl group's second carbon to the ligand's donor atom, whose bond to that group breaks. No other mechanism was searched, and one may be faster.", "search": "It's the lowest found in 32 tries with the learned potential OrbMol-v2, refined in PBE0-D3(BJ). Only the potential's own saddle, which lies close by, was followed downhill to both sides.", "check_against_measurements": "This kind of step is unchecked, as the check had no such case. A check on 9 measured activation energies (of β-hydride elimination from alkyls of B, Al and Ga, and of the decay of SiH4, Si2H6 and GeH4) missed its marks, as only 5 gave a saddle in PBE0. With ωB97M-V added for such saddles, 9 of the same cases give one, and ωB97M-V is off by a mean of 10 kJ/mol (6.3%), and most on Si2H6, whose saddle lies under its products. Its changes between like molecules are 83% off, and too few are clear for a verdict.", "from_the_separate_reactants_to_the_saddle_without_tunnelling": {"enthalpy_at_298_K_kJ_per_mol": {"ωB97M-V": 249.1, "PBE0-D3(BJ)": 229.0, "r²SCAN-D4": 217.4, "ωB97M(2)": 246.5, "CCSD(T)": 239.6}, "agreement": "The 5 values agree on its sign. They span 32 kJ/mol, or 13% of ωB97M-V's.", "its_parts_kJ_per_mol": {"ωB97M-V electronic energy": 267.6, "spin–orbit shift": -2.6, "PBE0-D3(BJ) zero-point energy": -15.9, "heating to 298 K": 0.0}, "PBE0-D3(BJ)_entropy_at_298_K_J_per_mol_K": 0, "ωB97M-V_Gibbs_energy_at_1_bar_kJ_per_mol": {"298 K": 249, "500 K": 249, "700 K": 249}, "D3(BJ)_dispersion's_part_of_PBE0's_value_kJ_per_mol": -0.7}, "saddle_in_PBE0-D3(BJ)": {"imaginary_wavenumber_cm⁻¹": 1302, "breaking": [{"bond": "C–H", "length_Å": 1.64, "order": 0.31}, {"bond": "N–C", "length_Å": 1.533, "order": 0.9}], "forming": [{"bond": "N–H", "length_Å": 1.175, "order": 0.55}], "moving_hydrogen's_intrinsic_charge_e": 0.27, "centre's_intrinsic_charge_e": 0.46, "atoms_Å": "Bi 0.000 0.000 0.000; H -0.369 -1.431 -1.005; H 1.724 -0.460 0.058; C 0.928 -2.149 3.594; C 0.629 -0.798 3.050; N -0.291 -1.220 1.899; C -1.700 -1.218 2.349; C -2.624 -1.909 1.372; H 0.109 -2.289 2.179; H 0.482 -2.406 4.550; H 1.957 -2.484 3.501; H 1.487 -0.276 2.617; H 0.093 -0.107 3.704; H -1.714 -1.747 3.307; H -2.023 -0.191 2.541; H -3.629 -1.978 1.793; H -2.701 -1.373 0.423; H -2.274 -2.920 1.158"}}, "rates": {"method": "Transition-state theory for this one path, with no tunnelling or recrossing. It's capped where the step or its reverse would outrun the collisions of hard spheres 5 Å across. It's the forward rate alone, in the high-pressure limit, so a small molecule at a reactor's pressure can be far slower, and a surface far faster. The rates aren't checked against measurements, and an error of 10 kJ/mol changes one 8-fold at 300 °C. The methods share their entropies, whose error can be tenfold too, and isn't in the spread.", "200 °C": {"log10_of_the_rate_per_s": {"ωB97M-V": -14.5, "PBE0-D3(BJ)": -12.3, "r²SCAN-D4": -11.0, "ωB97M(2)": -14.2, "CCSD(T)": -13.5}, "spread_across_methods_in_powers_of_ten": 3.5, "in_ωB97M-V": {"set_by": "the saddle", "ΔH_kJ_per_mol": 249, "log10_of_the_prefactor_of_exp(−ΔH/RT)_per_s": 13.0}}, "300 °C": {"log10_of_the_rate_per_s": {"ωB97M-V": -9.6, "PBE0-D3(BJ)": -7.8, "r²SCAN-D4": -6.7, "ωB97M(2)": -9.4, "CCSD(T)": -8.8}, "spread_across_methods_in_powers_of_ten": 2.9, "in_ωB97M-V": {"set_by": "the saddle", "ΔH_kJ_per_mol": 249, "log10_of_the_prefactor_of_exp(−ΔH/RT)_per_s": 13.1}}, "400 °C": {"log10_of_the_rate_per_s": {"ωB97M-V": -6.2, "PBE0-D3(BJ)": -4.6, "r²SCAN-D4": -3.7, "ωB97M(2)": -6.0, "CCSD(T)": -5.4}, "spread_across_methods_in_powers_of_ten": 2.5, "in_ωB97M-V": {"set_by": "the saddle", "ΔH_kJ_per_mol": 249, "log10_of_the_prefactor_of_exp(−ΔH/RT)_per_s": 13.2}}}, "species": [{"species": "BiH2(NEt2)", "name": "(diethylamido)dihydridobismuth", "formula": "C4H12BiN", "spin": "singlet", "starts_relaxed": {"by the learned potential": 32, "by DFT, until clearly higher": 3}, "in_PBE0-D3(BJ)": {"bonds_to_the_centre": [{"ligand": "H", "count": 1, "distances_Å": {"Bi–H": 1.808}, "bond_order": 0.93, "relaxed_force_constant_N_per_m": 178, "ligand's_intrinsic_charge_e": -0.14}, {"ligand": "H", "count": 1, "distances_Å": {"Bi–H": 1.789}, "bond_order": 0.97, "relaxed_force_constant_N_per_m": 194, "ligand's_intrinsic_charge_e": -0.11}, {"ligand": "NEt2", "count": 1, "distances_Å": {"Bi–N": 2.14}, "bond_order": 0.87, "relaxed_force_constant_N_per_m": 212, "ligand's_intrinsic_charge_e": -0.32}], "angles_degrees": {"H–Bi–H": [89], "H–Bi–N": [91, 97]}, "centre's_charge_e": {"intrinsic": 0.57, "Bader": 1.06}, "dipole_moment_D": 0.89, "highest_filled_level_eV": -6.04, "orbital_gap_eV": 5.35, "zero_point_energy_kJ_per_mol": 396.6, "entropy_at_298_K_J_per_mol_K": 408, "strongest_harmonic_infrared_bands_[cm⁻¹,km/mol]": [[1220, 60], [1747, 256], [1817, 237], [2951, 50], [3125, 80]], "atoms_Å": "Bi 0.000 0.000 0.000; H 0.834 -1.598 -0.147; H 1.600 0.797 0.077; C 0.950 -0.181 4.336; C 0.987 -0.498 2.850; N -0.170 0.011 2.134; C -1.455 -0.482 2.601; C -1.660 -1.991 2.557; H 0.158 -0.723 4.855; H 0.794 0.888 4.496; H 1.897 -0.465 4.799; H 1.125 -1.584 2.716; H 1.872 -0.029 2.413; H -1.609 -0.131 3.629; H -2.236 0.005 2.009; H -2.662 -2.252 2.905; H -1.547 -2.378 1.540; H -0.943 -2.515 3.191"}}, {"species": "BiH2(NHEt)", "name": "(ethylamido)dihydridobismuth", "formula": "C2H8BiN", "spin": "singlet", "starts_relaxed": {"by the learned potential": 32, "by DFT, until clearly higher": 3}, "in_PBE0-D3(BJ)": {"bonds_to_the_centre": [{"ligand": "H", "count": 1, "distances_Å": {"Bi–H": 1.789}, "bond_order": 0.97, "relaxed_force_constant_N_per_m": 195, "ligand's_intrinsic_charge_e": -0.11}, {"ligand": "H", "count": 1, "distances_Å": {"Bi–H": 1.807}, "bond_order": 0.93, "relaxed_force_constant_N_per_m": 180, "ligand's_intrinsic_charge_e": -0.14}, {"ligand": "NHEt", "count": 1, "distances_Å": {"Bi–N": 2.136}, "bond_order": 0.89, "relaxed_force_constant_N_per_m": 217, "ligand's_intrinsic_charge_e": -0.33}], "angles_degrees": {"H–Bi–H": [89], "H–Bi–N": [91, 96]}, "centre's_charge_e": {"intrinsic": 0.58, "Bader": 1.06}, "dipole_moment_D": 1.06, "highest_filled_level_eV": -6.56, "orbital_gap_eV": 5.76, "zero_point_energy_kJ_per_mol": 248.5, "entropy_at_298_K_J_per_mol_K": 355, "strongest_harmonic_infrared_bands_[cm⁻¹,km/mol]": [[539, 65], [1140, 70], [1754, 277], [1819, 230], [2962, 51]], "atoms_Å": "Bi 0.000 0.000 0.000; H 0.932 1.526 0.033; H 0.137 -0.090 1.800; C 4.072 -1.808 0.036; C 2.894 -0.962 0.481; N 1.767 -1.123 -0.423; H 3.816 -2.871 0.052; H 4.368 -1.548 -0.981; H 4.928 -1.662 0.698; H 2.645 -1.203 1.527; H 3.177 0.095 0.472; H 1.515 -2.103 -0.491"}}, {"species": "C2H4", "name": "ethylene", "formula": "C2H4", "smiles": "C=C", "spin": "singlet"}], "run_times": ["search over shapes, conformers and spins, with the learned potential OrbMol-v2, 3 runs (6 to 18 atoms): 14 to 108 s each on 4 vCPUs (AMD EPYC).", "PBE0-D3(BJ) relaxations and vibrations, in the DFT code (18 atoms): 390 s on 8 vCPUs (AMD EPYC).", "single points in four functionals, with PBE0's charges and bond orders, in the DFT code, 2 runs (18 atoms): 159 to 263 s each on 8 vCPUs (AMD EPYC).", "PBE0-D3(BJ) relaxations and vibrations, in the DFT code, 2 runs (6 to 12 atoms): 10 to 250 s each on 4 vCPUs (AMD EPYC).", "single points in four functionals, with PBE0's charges and bond orders, in the DFT code, 2 runs (6 to 12 atoms): 17 to 124 s each on 4 vCPUs (AMD EPYC).", "PBE0 single points without and with spin–orbit coupling, in the DFT code, 2 runs (18 atoms): 13 to 18 s each on 8 vCPUs (AMD EPYC).", "CCSD(T) in a triple-zeta basis, and MP2 in a quadruple-zeta one, in the DFT code, 3 runs (12 to 18 atoms): 44 to 319 s each on 16 vCPUs (AMD EPYC).", "PBE0 single points without and with spin–orbit coupling, in the DFT code, 2 runs (6 to 12 atoms): 3 to 11 s each on 4 vCPUs (AMD EPYC).", "CCSD(T) in a triple-zeta basis, and MP2 in a quadruple-zeta one, in the DFT code (6 atoms): 5 s on 4 vCPUs (AMD EPYC).", "search for the saddle point, with the learned potential OrbMol-v2 (18 atoms): 520 s on 4 vCPUs (AMD EPYC).", "PBE0-D3(BJ) saddle search and vibrations, in the DFT code (18 atoms): 161 s on 8 vCPUs (AMD EPYC)."]}